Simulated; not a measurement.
{"formula": "BaGaB4O8(OH)·H2O", "space_group": "P-1", "property": "electric field gradients and quadrupole couplings", "method": {"name": "r²SCAN", "program": "dft", "known_error": "In our tests on 74 crystals, 83 quadrupole couplings of various elements lay typically 10% from the measured ones, and within 25% four times in five, though small ones can be far off."}, "notes": ["The gradients are for atoms at rest. Vzz is the tensor's principal value of largest size. A coupling is the size of eQVzz/h, for the isotope's tabulated quadrupole moment Q (Stone, IAEA, INDC(NDS)-0833, 2021). A site's number counts its element's sites in the structure's order.", "Our tests had no ²H. Where water or a CH₃, NH₃ or NH₄ group turns, a measured coupling is an average, and can be far smaller.", "The remaining notes are on the crystal's structure and ground state.", "The gap in r²SCAN is typically 20 to 30% too narrow, by our tests."], "caution": "Some of these results are doubtful; see the notes after them.", "structure": {"cell": {"a": 7.092, "b": 7.143, "c": 9.865, "alpha": 106.91, "beta": 91.11, "gamma": 119.21}, "sites": [["Ba", "2i", 0.0793, 0.2934, 0.2065], ["Ga", "2i", 0.3918, 0.9098, 0.1184], ["H", "2i", 0.1416, 0.3301, 0.5282], ["H", "2i", 0.152, 0.1066, 0.4706], ["H", "2i", 0.3786, 0.8253, 0.4042], ["B", "2i", 0.0632, 0.2513, 0.8556], ["B", "2i", 0.2993, 0.6002, 0.7941], ["B", "2i", 0.3741, 0.7619, 0.5902], ["B", "2i", 0.4421, 0.3664, 0.8454], ["O", "2i", 0.0893, 0.4311, 0.8208], ["O", "2i", 0.086, 0.1856, 0.446], ["O", "2i", 0.118, 0.8904, 0.1025], ["O", "2i", 0.2333, 0.2043, 0.856], ["O", "2i", 0.2471, 0.5945, 0.6471], ["O", "2i", 0.3164, 0.6969, 0.4422], ["O", "2i", 0.3664, 0.8247, 0.8987], ["O", "2i", 0.379, 0.6433, 0.1197], ["O", "2i", 0.4613, 0.028, 0.3281], ["O", "2i", 0.47, 0.5428, 0.8034]], "relaxed_in": "r²SCAN", "starting_structure": "a measured one from the Crystallography Open Database"}, "values": {"sites": {"Ba": {"Vzz_1e21_V_per_m2": 6.19, "asymmetry": 0.52, "isotope": "137Ba", "quadrupole_coupling_size_MHz": 35.3, "highest_NQR_line_MHz": 18.5}, "Ga": {"Vzz_1e21_V_per_m2": -2.21, "asymmetry": 0.41, "Vzz_axis": "at 23° to its shortest bond (to O)", "isotope": "69Ga", "quadrupole_coupling_size_MHz": 9.12, "highest_NQR_line_MHz": 4.68}, "H1": {"Vzz_1e21_V_per_m2": 2.98, "asymmetry": 0.16, "isotope": "2H", "quadrupole_coupling_size_MHz": 0.206, "highest_NQR_line_MHz": 0.163}, "H2": {"Vzz_1e21_V_per_m2": 4.31, "asymmetry": 0.11, "isotope": "2H", "quadrupole_coupling_size_MHz": 0.298, "highest_NQR_line_MHz": 0.231}, "H3": {"Vzz_1e21_V_per_m2": 2.86, "asymmetry": 0.11, "isotope": "2H", "quadrupole_coupling_size_MHz": 0.197, "highest_NQR_line_MHz": 0.154}, "B1": {"Vzz_1e21_V_per_m2": 2.5, "asymmetry": 0.33, "isotope": "11B", "quadrupole_coupling_size_MHz": 2.45, "highest_NQR_line_MHz": 1.25}, "B2": {"Vzz_1e21_V_per_m2": 0.28, "asymmetry": 0.97, "isotope": "11B", "quadrupole_coupling_size_MHz": 0.278, "highest_NQR_line_MHz": 0.159}, "B3": {"Vzz_1e21_V_per_m2": 2.52, "asymmetry": 0.18, "isotope": "11B", "quadrupole_coupling_size_MHz": 2.48, "highest_NQR_line_MHz": 1.24}, "B4": {"Vzz_1e21_V_per_m2": 2.51, "asymmetry": 0.35, "isotope": "11B", "quadrupole_coupling_size_MHz": 2.47, "highest_NQR_line_MHz": 1.26}, "O1": {"Vzz_1e21_V_per_m2": 8.37, "asymmetry": 0.12, "isotope": "17O", "quadrupole_coupling_size_MHz": 5.18, "highest_NQR_line_MHz": 1.55}, "O2": {"Vzz_1e21_V_per_m2": -13.8, "asymmetry": 0.88, "isotope": "17O", "quadrupole_coupling_size_MHz": 8.57, "highest_NQR_line_MHz": 2.31}, "O3": {"Vzz_1e21_V_per_m2": 6.66, "asymmetry": 0.25, "isotope": "17O", "quadrupole_coupling_size_MHz": 4.12, "highest_NQR_line_MHz": 1.22}, "O4": {"Vzz_1e21_V_per_m2": 7.62, "asymmetry": 0.42, "isotope": "17O", "quadrupole_coupling_size_MHz": 4.72, "highest_NQR_line_MHz": 1.37}, "O5": {"Vzz_1e21_V_per_m2": 8.22, "asymmetry": 0.08, "isotope": "17O", "quadrupole_coupling_size_MHz": 5.09, "highest_NQR_line_MHz": 1.52}, "O6": {"Vzz_1e21_V_per_m2": 9.86, "asymmetry": 0.52, "isotope": "17O", "quadrupole_coupling_size_MHz": 6.11, "highest_NQR_line_MHz": 1.75}, "O7": {"Vzz_1e21_V_per_m2": -7.09, "asymmetry": 0.69, "isotope": "17O", "quadrupole_coupling_size_MHz": 4.39, "highest_NQR_line_MHz": 1.22}, "O8": {"Vzz_1e21_V_per_m2": 6.89, "asymmetry": 0.42, "isotope": "17O", "quadrupole_coupling_size_MHz": 4.27, "highest_NQR_line_MHz": 1.24}, "O9": {"Vzz_1e21_V_per_m2": 5.74, "asymmetry": 0.17, "isotope": "17O", "quadrupole_coupling_size_MHz": 3.55, "highest_NQR_line_MHz": 1.06}, "O10": {"Vzz_1e21_V_per_m2": 8.22, "asymmetry": 0.28, "isotope": "17O", "quadrupole_coupling_size_MHz": 5.09, "highest_NQR_line_MHz": 1.5}}}, "ground_state": {"method": "r²SCAN", "program": "dft", "energy_above_hull_meV_per_atom": 1, "magnetic_order": "none"}, "notes_on_the_results": {"notes": ["By Löwdin's projections, Ga's p orbital along the axis of Vzz holds 0.40 electrons, and the two across it 0.40 each on average. These counts move charge from anions to cations, so they compare only between sites with like neighbours, and to about 0.03 electron. In our tests an imbalance of under 0.2 electron followed the gradient poorly.", "Where the asymmetry is near 1, Vzz's sign and axis say little."]}, "run_times": {"this_property": ["r²SCAN single point with electric field gradients (38 atoms, 108 k-points): 19 s on 16 vCPUs (AMD EPYC).", "r²SCAN single point (38 atoms, 108 k-points): 32 s on 16 vCPUs (AMD EPYC).", "Together these used 14 vCPU-minutes."]}}